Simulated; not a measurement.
{"formula": "Ge2VSe4", "space_group": "R-3m", "property": "orbital make-up of the electronic states", "method": {"name": "r²SCAN+rVV10, with Löwdin's projections of the states", "program": "our DFT code", "known_error": "In our tests on 61 crystals, our DFT code and VASP agreed within 0.05 eV on a centre and 1 point on a share nine times in ten, but another choice of orbitals often changes a share by 10 to 60% of itself, and typically moves a centre by 0.1 eV, or by 0.3 for an early metal's d and 0.7 for a metal's p."}, "notes": ["Our DFT code projects the states on free atoms' orbitals, made orthogonal by Löwdin's method, and our own script averages over energy, so counts and shares are approximate.", "A shell's centre is the mean energy of the middle 80% of its filled states, over all its element's atoms, and its marks are the means around their 10% and 90% points. Its count includes its share of the bonds, so a formally empty shell has one too.", "Energies are from the Fermi level, and states are counted down to −17 eV. A shell may have gaps between its marks, so its centre is a mean and needn't be a level. Weight in a distant band can pull a mark far out, and the centre too.", "Densities of states are of both spins, and are converged to about 5%, except beside narrow peaks and in dips. Those at the Fermi level are averaged over about 0.1 eV, so beside a steep edge they take in its tail.", "The rest of the states lies in shells that aren't named, such as most elements' outer s, or in no orbital, as between the atoms. Most metals' empty p shells aren't projected on, so their neighbours' counts and shares take in part of that weight.", "These states are calculated without spin–orbit coupling, which would split Se 4p.", "The remaining notes are on the crystal's structure and ground state.", "Without a U, r²SCAN+rVV10 can turn an insulating sulfide or selenide with moments into a metal, as r²SCAN did GaV₄S₈ in our tests, though most such metals had no gap in HSE06 either.", "r²SCAN+rVV10 can give a metal moments that are too large, or that the real one lacks, and can choose the wrong order."], "caution": "The crystal's structure or ground state is in some doubt; see the notes after the results.", "values": {"filled_shells": {"Ge 4s": {"electrons_per_atom": 1.8, "centre_eV": -7.09, "lower_mark_eV": -11.9, "upper_mark_eV": -0.9}, "Ge 4p": {"electrons_per_atom": 2.1, "centre_eV": null, "lower_mark_eV": null, "upper_mark_eV": -1.3}, "V 3d": {"electrons_per_atom": 3.7, "centre_eV": -1.7, "lower_mark_eV": -4.8, "upper_mark_eV": -0.2}, "Se 4p": {"electrons_per_atom": 4.4, "centre_eV": -3.19, "lower_mark_eV": -6.2, "upper_mark_eV": -1.2}}, "states_at_the_fermi_level_per_eV_per_atom": 0.31, "mean_states_per_eV_per_atom_in_ranges_from_the_fermi_level": {"−1.5 to 0 eV": 0.51, "−0.3 to 0 eV": 0.42, "0 to 0.3 eV": 0.28, "0 to 1.5 eV": 0.21}, "shares_at_the_fermi_level_percent": {"V 3d": 46, "Se 4p": 37, "Ge 4s": 9, "Ge 4p": 5, "the rest": 3}, "states_at_the_fermi_level_per_eV_per_atom_of_its_element": {"Ge 4s": 0.099, "Ge 4p": 0.058, "V 3d": 1.0, "Se 4p": 0.2}}, "structure": {"cell": {"a": 3.657, "c": 39.89}, "sites": [["Ge", "6c", 0, 0, 0.241], ["V", "3a", 0, 0, 0], ["Se", "6c", 0, 0, 0.1273], ["Se", "6c", 0, 0, 0.3695]], "relaxed_in": "r²SCAN+rVV10", "starting_structure": "a calculated one from the Alexandria database"}, "ground_state": {"method": "r²SCAN+rVV10", "program": "our DFT code", "energy_above_hull_meV_per_atom": 41, "magnetic_order": "antiferromagnetic"}, "notes_on_the_results": {"notes": ["Part of Ge 4p lies far down, among the s bands, which pull its lower mark down to −13.6 eV, and can pull its centre too, which comes out at −4.68 eV, so neither is given as a value.", "Within 1.5 eV of the Fermi level the density of states, per eV and atom and averaged over about 0.1 eV, is highest (0.72) at −0.40 eV. Within 1.5 eV of the Fermi level it is lowest (0.081) at +1.25 eV.", "The remaining notes are on the crystal's structure and ground state.", "A distortion to a lower symmetry strains the crystal by up to 0.8% and shifts atoms by up to 0.03 Å, which is averaged out in the structure that is given."]}, "run_times": {"this_property": ["Our DFT code, r²SCAN+rVV10 single point with density of states (14 atoms, 11×11×11 k-mesh, 21×21×21 k-mesh for the density of states, spin-polarised): 17 min on 16 vCPUs (AMD EPYC)."]}}